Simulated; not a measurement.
{"formula": "Sr3Mg3Ag8", "space_group": "Immm", "property": "plasma frequency and Fermi velocity", "method": {"name": "r²SCAN", "program": "The DFT code and BoltzTraP2 26.3.1", "known_error": "In our tests on 28 metals, its plasma frequencies missed the measured ones by 13% in the median and were mostly too high, most of all in the magnets Fe and FeSn, at 1.7 and 2.6 times the measured."}, "notes": ["BoltzTraP2 interpolated the bands from 2022 irreducible k-points. The sums over the Fermi surface are at 300 K, without spin–orbit coupling. The plasma frequency is Drude's, unscreened. All electrons are taken to have one mean free path λ, which isn't calculated. Correlations that make electrons heavier are left out."], "values": {"plasma_frequency_eV": 4.59, "rms_fermi_velocity_1e5_m_per_s": 7.1, "resistivity_times_mean_free_path_1e-16_ohm_m2": 17.5, "lowest_plasma_frequency_eV": 4.12, "highest_plasma_frequency_eV": 5.34, "resistivity_times_mean_free_path_along_best_axis_1e-16_ohm_m2": 13.3, "resistivity_times_mean_free_path_along_worst_axis_1e-16_ohm_m2": 21.4}, "structure": {"cell": {"a": 4.772, "b": 9.831, "c": 14.095}, "sites": [["Sr", "2a", 0, 0, 0], ["Sr", "4i", 0, 0, 0.292], ["Mg", "2d", 0.5, 0, 0.5], ["Mg", "4h", 0, 0.2076, 0.5], ["Ag", "8l", 0, 0.2855, 0.1289], ["Ag", "8l", 0, 0.3549, 0.3312]], "relaxed_in": "r²SCAN", "starting_structure": "a calculated one from the Alexandria database"}, "ground_state": {"method": "r²SCAN", "program": "dft", "energy_above_hull_meV_per_atom": 41, "magnetic_order": "none"}, "notes_on_the_results": {"notes": ["The plasma frequency is 5.34 eV along a, 4.19 along b and 4.12 along c, with a root mean square of 4.59. On their own k-mesh, these sums have 0.38 states per eV and atom at the Fermi level.", "The resistivity times λ is 13.3 × 10⁻¹⁶ Ω m² along a, 20.1 along b and 21.4 along c, with a harmonic mean of 17.5."]}, "run_times": {"this_property": ["r²SCAN single point with band energies, 12 runs (14 atoms, 135 k-points): from 22 s (bands at 54 k-points) to 85 s (bands at 674 k-points) on 16 vCPUs (Intel Xeon), summing to 11 min.", "BoltzTraP2, band interpolation and Boltzmann transport, 5 runs (14 atoms, 8 bands): from 4 s (54 irreducible k-points) to 20 s (2,022 irreducible k-points) on 4 vCPUs (AMD EPYC), summing to 46 s.", "Together these used 3.1 vCPU-hours."]}}